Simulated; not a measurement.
{"formula": "Hg3HfSe2Cl6", "space_group": "P2_1/c", "property": "Bader charges", "method": {"name": "r²SCAN+rVV10, with Bader's analysis of the density", "program": "our DFT code", "known_error": "In our tests on over 100 crystals, our DFT code's and VASP's mean charges of an element differed by 0.01 e in the median, and by about 0.3 e at most, in perchlorates, where our DFT code's match a calculation with all the electrons."}, "notes": ["A Bader charge is not an oxidation state: in a salt it's usually smaller, and in an alloy it also counts how the atoms share the space.", "Our own script averages the atoms' charges, and gives any maximum of the density on a bond between two like atoms of a non-metal or metalloid to those atoms.", "The values leave out spin–orbit coupling.", "The remaining notes are on the crystal's structure and ground state.", "The gap of a halide in r²SCAN+rVV10 is typically 25 to 35% too narrow, by our tests."], "values": {"mean_charges_e": {"Hg": 0.58, "Hf": 2.5, "Se": -0.12, "Cl": -0.67}, "mean_basin_volumes_Å3": {"Hg": 24.4, "Hf": 11.4, "Se": 27.7, "Cl": 29.7}}, "structure": {"cell": {"a": 6.525, "b": 7.512, "c": 13.135, "beta": 92.38}, "sites": [["Hg", "2a", 0, 0, 0], ["Hg", "4e", 0.0027, 0.1978, 0.2644], ["Hf", "2d", 0.5, 0, 0.5], ["Se", "4e", 0.1891, 0.539, 0.67], ["Cl", "4e", 0.1804, 0.6462, 0.9417], ["Cl", "4e", 0.3515, 0.0572, 0.6653], ["Cl", "4e", 0.3646, 0.2175, 0.9319]], "relaxed_in": "r²SCAN+rVV10", "starting_structure": "a measured one from the Crystallography Open Database"}, "ground_state": {"method": "r²SCAN+rVV10", "program": "our DFT code", "energy_above_hull_meV_per_atom": 0, "magnetic_order": "none"}, "run_times": {"this_property": ["Our DFT code, r²SCAN+rVV10 single point with Bader charges (24 atoms, 64 k-points): 33 s on 16 vCPUs (AMD EPYC)."]}}